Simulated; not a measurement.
{"material": "amorphous SiO₂/largely crystalline HfO₂ with an oxide layer of 50% U and 50% Zr", "family": "dipole layers between amorphous silica and largely crystalline hafnia", "design": {"dopant": "U", "codopant": "Zr", "share": 50}, "added_cations_1e14_per_cm2": {"U": 3.63, "Zr": 3.63}, "method": "Learned potentials made this structure. NEP89 quenched the two films, and PET-MAD relaxed them, and then, with every mass set to 25 u, melted the middle of the stack at 5000 K, held it at 3200 K for 4.5 ps, cooled it to 1400 K in 9 ps and then to 100 K, and relaxed it. r²SCAN at 500 eV (PAW, Γ point, dipole correction) then relaxed it for up to 12 steps, towards 0.12 eV/Å. Atoms tagged 0 stayed where the potentials put them, and those tagged 2 moved as one body. The undoped stacks' and crystalline oxides' values were calculated beforehand in the DFT code, with the same PAW files. A threshold shift is the vacuum step of a blank, which is the same stack with a layer of HfO₂, less this stack's.", "check_against_measurements": "This method missed its check: for six elements, differences between mean shifts were 0.32 V off, where 0.25 was allowed and predicting no change gives 0.44. That supports a large change's direction, and not its size. The other quantities are unchecked. No measured shift was compared for U. No measured shift was compared for Zr.", "limits": "There is no silicon channel, gate metal or fixed charge, and the layer was put at the interface by hand. The potentials have no explicit long-range electrostatics. PET-MAD's energies favour large dipoles more than r²SCAN's do, so it probably exaggerates differences between layers. The slab's free faces can set its gap. The melt's height is fixed by an assumed volume for each oxide, which the added thickness mostly repeats.", "note": "This is one small glass. Its step scatters from glass to glass by 0.6 to 1.2 V, depending on the layer, so only the mean of many is a prediction. A state's shares are as the DFT code divides it among the atoms, and another division would give other shares.", "zero_of_the_shifts": "The blank only adds HfO₂ to HfO₂, which should shift nothing, yet its vacuum step lies 0.26 ± 0.05 V from that of the stack with no layer, for an unknown cause. So the zero of these shifts is unsure by about that much, and those from the blank were mostly more negative than the measured ones. This layer's mean shift is negative from the blank and positive from the stack with no layer, so the calculation doesn't show which way it moves a threshold.", "threshold_shift_of_all_cells_V": {"mean": -0.184, "standard_error": 0.067, "cells": 123, "mean_from_the_stack_with_no_layer": 0.084}, "r2SCAN": {"vacuum_step_hafnia_less_silica_eV": -1.319, "slab_gap_eV": 1.673, "highest_filled_state_shares": {"Si": 0.0, "O": 0.94, "Hf": 0.05, "Zr": 0.0, "U": 0.01}, "lowest_empty_state_shares": {"Si": 0.0, "O": 0.12, "Hf": 0.0, "Zr": 0.0, "U": 0.87}, "threshold_shift_V": 0.052, "largest_force_left_eV_per_angstrom": 0.091, "dopants": {"U": {"effective_coordination_number": 4.53, "oxygen_bond_angstrom": 2.03, "share_of_its_oxygens_on_Si": 0.05, "share_of_its_oxygens_on_Hf": 0.63}, "Zr": {"effective_coordination_number": 5.15, "oxygen_bond_angstrom": 2.07, "share_of_its_oxygens_on_Si": 0.45, "share_of_its_oxygens_on_Hf": 0.4}}, "Si_O_Si_bridges": 42, "oxygens_on_one_Si": 12, "O_O_bonds": 0}, "structure_from_the_learned_potentials": {"cell_angstrom": [10.5, 10.5, 30.0], "elements": "Si O Si O O O O O O Si O O Si O O O Si O O O Si O O O Si O O O O O Si O Si Si Si Si Si Si O O O O O Si Si O O O Si O O Si O Si Si O O Si O Si O O O O Si O O O O O Si O O O O Hf O O O O Hf O O Hf O Hf Hf O O O O O Hf O Hf O Hf O Hf Hf Hf O Hf O Hf O Hf O Hf O O Hf O O Hf O Hf O O O O O O Hf Hf Hf Hf O O O O Hf O O O O O O O O O Hf O O Zr O U O O O O O Zr U O O O O U U O O O O O O Zr O O O O Zr", "tags": "1101011001111011100000001111101011110001110010010010100110011011100100011222211212221212111121121112121222112221121122111211122112222222111122121111111111111111111111111111", "positions_angstrom": [[8.5, 7.33, 12.632], [8.204, 1.751, 10.28], [9.562, 9.841, 6.669], [8.545, 7.247, 10.972], [8.583, 8.67, 6.061], [7.977, 5.956, 13.422], [0.089, 4.996, 13.906], [3.155, 3.699, 8.224], [9.185, 4.072, 5.965], [2.712, 6.773, 11.033], [2.412, 0.286, 10.07], [9.904, 7.732, 13.277], [7.565, 8.18, 9.994], [2.905, 9.26, 7.957], [4.385, 9.303, 10.043], [6.23, 3.261, 10.404], [2.862, 9.336, 9.555], [1.441, 1.63, 7.66], [7.373, 2.01, 6.144], [2.531, 6.176, 7.674], [7.741, 3.559, 6.596], [5.068, 5.57, 7.954], [2.299, 7.861, 5.734], [6.284, 1.317, 8.416], [1.24, 1.238, 10.572], [1.372, 2.737, 9.953], [8.098, 9.679, 10.261], [5.485, 4.454, 12.492], [0.831, 10.007, 14.076], [8.574, 0.166, 7.686], [5.047, 0.612, 13.359], [7.752, 3.458, 8.251], [4.879, 8.624, 11.416], [7.089, 2.44, 9.335], [6.141, 3.064, 12.027], [0.198, 0.73, 13.267], [7.122, 0.737, 7.159], [2.515, 6.272, 6.057], [0.587, 4.054, 7.68], [9.279, 0.415, 12.379], [4.625, 6.749, 14.494], [3.354, 5.655, 10.041], [2.121, 0.061, 5.756], [1.067, 1.28, 6.091], [7.321, 9.321, 14.553], [4.037, 5.784, 5.58], [10.129, 0.573, 5.757], [10.412, 0.466, 10.06], [3.575, 5.255, 8.509], [0.416, 9.106, 7.181], [7.397, 8.438, 13.185], [7.108, 8.424, 6.76], [9.902, 1.043, 17.084], [5.492, 5.781, 6.394], [1.964, 9.177, 6.631], [6.218, 7.938, 10.846], [4.788, 9.686, 12.635], [1.657, 3.068, 8.396], [7.347, 8.009, 8.32], [1.546, 5.591, 13.583], [2.078, 8.039, 10.189], [6.373, 9.893, 6.601], [3.927, 7.41, 11.89], [1.679, 6.058, 12.025], [8.966, 0.425, 10.761], [0.985, 2.749, 5.382], [1.237, 5.369, 5.509], [1.727, 2.52, 16.047], [6.233, 7.219, 6.128], [6.572, 4.59, 6.068], [0.334, 4.105, 6.079], [7.704, 4.353, 20.695], [10.389, 7.408, 20.446], [2.313, 8.191, 22.798], [0.55, 3.257, 24.613], [4.062, 7.077, 23.084], [5.808, 5.671, 22.598], [5.474, 3.798, 15.081], [4.275, 9.968, 20.075], [7.566, 0.45, 24.549], [4.362, 6.246, 19.282], [4.058, 3.261, 24.611], [0.556, 0.448, 24.555], [4.056, 1.826, 23.086], [5.267, 1.699, 12.184], [0.562, 7.074, 23.091], [4.223, 9.731, 18.034], [7.554, 3.26, 24.608], [4.085, 4.547, 20.486], [2.19, 5.955, 19.394], [10.454, 4.54, 20.415], [8.87, 9.145, 18.573], [9.304, 4.41, 24.186], [1.066, 8.054, 16.96], [9.401, 9.302, 20.565], [2.3, 0.414, 22.601], [1.295, 7.874, 18.92], [7.125, 5.518, 15.984], [9.177, 5.373, 15.219], [2.304, 4.409, 24.186], [5.778, 8.838, 20.725], [5.806, 2.942, 22.791], [0.066, 8.434, 15.047], [4.054, 5.701, 24.552], [0.552, 1.824, 23.084], [4.068, 8.509, 24.612], [8.86, 5.936, 20.264], [8.415, 6.232, 18.418], [5.807, 4.411, 24.18], [7.562, 8.51, 24.61], [5.812, 8.194, 22.789], [5.864, 3.352, 20.471], [3.968, 2.0, 20.948], [9.305, 5.67, 22.605], [2.037, 4.203, 20.44], [9.415, 0.79, 19.734], [9.315, 9.662, 24.182], [9.316, 8.192, 22.797], [2.895, 5.325, 16.416], [6.663, 8.504, 15.759], [7.414, 9.974, 20.403], [0.567, 8.507, 24.618], [0.677, 1.986, 21.054], [9.284, 2.801, 20.484], [2.404, 0.959, 20.104], [7.557, 1.826, 23.08], [5.815, 9.659, 24.181], [7.483, 1.986, 21.054], [1.017, 9.629, 19.974], [5.809, 0.417, 22.598], [7.553, 5.702, 24.558], [7.562, 7.077, 23.085], [4.059, 0.45, 24.554], [2.303, 2.938, 22.801], [9.31, 0.417, 22.594], [2.298, 5.666, 22.602], [1.632, 6.995, 14.528], [6.315, 2.206, 18.847], [4.364, 7.279, 20.99], [7.11, 1.71, 16.43], [0.556, 5.699, 24.563], [2.313, 9.66, 24.186], [7.699, 7.452, 21.029], [9.304, 2.944, 22.792], [3.451, 3.084, 15.193], [5.874, 4.714, 18.803], [0.027, 2.826, 17.027], [4.418, 2.918, 17.085], [8.631, 3.445, 15.64], [0.064, 4.724, 16.789], [5.045, 6.516, 17.219], [1.238, 1.351, 12.183], [6.006, 5.492, 14.085], [7.872, 0.507, 18.475], [5.922, 7.859, 18.991], [8.894, 2.976, 18.487], [7.436, 2.765, 13.003], [6.22, 10.232, 17.839], [6.285, 3.485, 17.096], [3.296, 7.098, 16.095], [9.119, 7.25, 15.914], [3.265, 7.978, 18.481], [1.897, 2.823, 19.085], [2.806, 0.489, 18.211], [3.788, 8.958, 16.09], [2.679, 4.47, 13.935], [7.101, 7.198, 17.25], [6.494, 0.249, 14.152], [10.155, 1.858, 14.286], [8.742, 9.982, 14.989], [4.02, 1.299, 14.39], [8.19, 1.732, 14.545]]}, "structure_after_r2SCAN": {"cell_angstrom": [10.5, 10.5, 30.0], "elements": "Si O Si O O O O O O Si O O Si O O O Si O O O Si O O O Si O O O O O Si O Si Si Si Si Si Si O O O O O Si Si O O O Si O O Si O Si Si O O Si O Si O O O O Si O O O O O Si O O O O Hf O O O O Hf O O Hf O Hf Hf O O O O O Hf O Hf O Hf O Hf Hf Hf O Hf O Hf O Hf O Hf O O Hf O O Hf O Hf O O O O O O Hf Hf Hf Hf O O O O Hf O O O O O O O O O Hf O O Zr O U O O O O O Zr U O O O O U U O O O O O O Zr O O O O Zr", "tags": "1101011001111011100000001111101011110001110010010010100110011011100100011222211212221212111121121112121222112221121122111211122112222222111122121111111111111111111111111111", "positions_angstrom": [[8.412, 7.332, 12.52], [8.124, 1.798, 10.31], [9.562, 9.841, 6.669], [8.488, 7.258, 10.875], [8.583, 8.67, 6.061], [7.853, 5.947, 13.237], [-0.113, 4.97, 13.671], [3.155, 3.699, 8.224], [9.185, 4.072, 5.965], [2.632, 6.782, 10.963], [2.332, 0.292, 10.064], [9.803, 7.742, 13.171], [7.493, 8.208, 9.966], [2.905, 9.26, 7.957], [4.332, 9.334, 10.036], [6.115, 3.299, 10.301], [2.813, 9.359, 9.543], [1.441, 1.63, 7.66], [7.373, 2.01, 6.144], [2.531, 6.176, 7.674], [7.741, 3.559, 6.596], [5.068, 5.57, 7.954], [2.299, 7.861, 5.734], [6.284, 1.317, 8.416], [1.168, 1.255, 10.556], [1.332, 2.75, 9.946], [7.986, 9.716, 10.288], [5.222, 4.405, 12.365], [0.741, 10.026, 14.026], [8.574, 0.166, 7.686], [4.94, 0.613, 13.245], [7.752, 3.458, 8.251], [4.803, 8.609, 11.384], [7.047, 2.463, 9.312], [5.962, 3.055, 11.904], [0.127, 0.768, 13.243], [7.122, 0.737, 7.159], [2.515, 6.272, 6.057], [0.587, 4.054, 7.68], [9.176, 0.497, 12.382], [4.506, 6.725, 14.296], [3.321, 5.649, 10.03], [2.121, 0.061, 5.756], [1.067, 1.28, 6.091], [7.212, 9.337, 14.42], [4.037, 5.784, 5.58], [10.129, 0.573, 5.757], [10.327, 0.487, 10.065], [3.575, 5.255, 8.509], [0.416, 9.106, 7.181], [7.305, 8.438, 13.072], [7.108, 8.424, 6.76], [9.737, 1.031, 16.869], [5.492, 5.781, 6.394], [1.964, 9.177, 6.631], [6.14, 7.921, 10.802], [4.67, 9.65, 12.619], [1.657, 3.068, 8.396], [7.347, 8.009, 8.32], [1.348, 5.577, 13.417], [2.019, 8.058, 10.136], [6.373, 9.893, 6.601], [3.844, 7.396, 11.836], [1.532, 6.09, 11.888], [8.878, 0.46, 10.753], [0.985, 2.749, 5.382], [1.237, 5.369, 5.509], [1.635, 2.455, 15.869], [6.233, 7.219, 6.128], [6.572, 4.59, 6.068], [0.334, 4.105, 6.079], [7.637, 4.425, 20.455], [10.344, 7.46, 20.286], [2.23, 8.274, 22.534], [0.467, 3.34, 24.349], [3.979, 7.16, 22.82], [5.725, 5.753, 22.335], [5.332, 3.814, 14.919], [4.211, 10.025, 19.794], [7.483, 0.533, 24.286], [4.23, 6.285, 19.059], [3.975, 3.344, 24.347], [0.474, 0.531, 24.292], [3.973, 1.909, 22.822], [5.163, 1.643, 12.019], [0.479, 7.157, 22.827], [4.16, 9.736, 17.749], [7.471, 3.343, 24.345], [3.983, 4.596, 20.244], [2.099, 5.989, 19.168], [10.373, 4.606, 20.126], [8.816, 9.187, 18.42], [9.222, 4.493, 23.922], [0.908, 8.07, 16.801], [9.35, 9.351, 20.404], [2.218, 0.497, 22.337], [1.216, 7.919, 18.738], [6.989, 5.511, 15.769], [9.051, 5.374, 15.052], [2.221, 4.492, 23.922], [5.698, 8.884, 20.463], [5.723, 3.024, 22.527], [-0.09, 8.465, 14.951], [3.972, 5.784, 24.288], [0.469, 1.906, 22.82], [3.985, 8.592, 24.349], [8.797, 5.999, 20.031], [8.318, 6.266, 18.194], [5.724, 4.494, 23.916], [7.479, 8.593, 24.347], [5.73, 8.277, 22.525], [5.776, 3.432, 20.243], [3.865, 2.073, 20.679], [9.222, 5.753, 22.341], [1.942, 4.182, 20.191], [9.364, 0.85, 19.544], [9.232, 9.745, 23.918], [9.233, 8.274, 22.534], [2.779, 5.282, 16.203], [6.5, 8.556, 15.616], [7.35, 10.036, 20.23], [0.484, 8.59, 24.354], [0.624, 2.114, 20.793], [9.21, 2.889, 20.255], [2.345, 0.984, 19.812], [7.474, 1.909, 22.816], [5.732, 9.742, 23.917], [7.403, 2.054, 20.772], [0.939, 9.696, 19.781], [5.726, 0.5, 22.335], [7.47, 5.785, 24.294], [7.479, 7.16, 22.821], [3.976, 0.533, 24.29], [2.22, 3.021, 22.537], [9.228, 0.5, 22.33], [2.215, 5.748, 22.339], [1.452, 6.945, 14.407], [6.189, 2.265, 18.618], [4.272, 7.356, 20.734], [6.92, 1.76, 16.185], [0.473, 5.782, 24.299], [2.23, 9.742, 23.922], [7.618, 7.518, 20.768], [9.221, 3.027, 22.529], [3.3, 3.142, 15.026], [5.798, 4.772, 18.576], [-0.09, 2.802, 16.788], [4.258, 3.041, 16.936], [8.502, 3.453, 15.488], [-0.023, 4.704, 16.526], [4.909, 6.497, 16.993], [1.164, 1.386, 12.166], [5.887, 5.487, 13.864], [7.808, 0.557, 18.336], [5.808, 7.927, 18.712], [8.79, 2.97, 18.255], [7.255, 2.838, 12.901], [6.184, 10.301, 17.657], [6.153, 3.51, 16.882], [3.171, 7.066, 15.878], [8.936, 7.258, 15.742], [3.166, 8.017, 18.245], [1.804, 2.84, 18.789], [2.734, 0.478, 17.928], [3.652, 8.933, 15.857], [2.47, 4.445, 13.751], [6.981, 7.193, 17.038], [6.419, 0.269, 13.987], [10.067, 1.898, 14.257], [8.63, 9.979, 14.876], [3.942, 1.338, 14.272], [8.068, 1.74, 14.366]]}, "run_times": ["melt and quench of 2 cells with the learned potential PET-MAD, 64 runs (172 atoms): 4,223 to 6,069 s each on 4 vCPUs (AMD EPYC).", "r²SCAN relaxation, 127 runs (172 atoms): 439 to 5,403 s each on 16 vCPUs (AMD EPYC, Intel Xeon).", "HSE06 single point, 4 runs (172 atoms): 706 to 1,193 s each on 16 vCPUs (AMD EPYC, Intel Xeon)."]}